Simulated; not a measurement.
{"formula": "Ba3NiSn2O9", "space_group": "P-3m1", "property": "band gap", "method": {"name": "HSE06, without phonons or spin–orbit coupling", "program": "dft", "known_error": "In our tests on 44 magnetic insulators of 3d metals, HSE06 missed the measured gap, mostly an edge of absorption, by 0.7 eV on average, and was usually too wide."}, "notes": ["The least direct gap is taken within one spin.", "HSE06 can hold up moments and open a false gap in a compound that is really a metal, as many with one d electron or a mixed valence are.", "HSE06 with spin–orbit coupling isn't set up here for magnets.", "Spin–orbit coupling, which is left out, may change this gap.", "The remaining notes are on the crystal's structure and ground state.", "r²SCAN+U can choose the wrong magnetic order, or give one to a crystal that really has none."], "caution": "The crystal's structure or ground state is in some doubt; see the notes after the results.", "values": {"band_gap_eV": 0.15, "gap_type": "indirect", "valence_top_at": "Γ", "conduction_bottom_at": "L", "least_direct_gap_eV": 0.29, "least_direct_gap_at": "L", "band_gap_with_spin_orbit_eV": null, "sizes_of_the_largest_moments_within_atomic_spheres_μB": {"Ni": 0.67, "O": 0.1}}, "structure": {"cell": {"a": 5.756, "c": 7.06}, "sites": [["Ba", "1a", 0, 0, 0], ["Ba", "2d", "1/3", "2/3", 0.3411], ["Ni", "1b", 0, 0, 0.5], ["Sn", "2d", "1/3", "2/3", 0.8296], ["O", "3e", 0.5, 0, 0], ["O", "6i", 0.1632, 0.8368, 0.6621]], "relaxed_in": "r²SCAN+U (U = 2.4 eV on Ni)", "starting_structure": "a calculated one from the Alexandria database"}, "ground_state": {"method": "r²SCAN+U", "program": "dft", "energy_above_hull_meV_per_atom": 117, "band_gap_eV": 0.0, "band_gap_with_spin_orbit_eV": 0.0, "magnetic_order": "ferrimagnetic"}, "notes_on_the_results": {"notes": ["Both edges belong to the spin of the positive moments.", "The remaining notes are on the crystal's structure and ground state.", "The ground state's Fermi level lies about 0.9 eV below a gap of about 1.1 eV, with 2 holes between them for every 15 atoms.", "The crystal comes out as a metal with its U, which suits insulators: a U favours moments, and an order of charges or orbitals that would open a gap can be missed."]}, "run_times": {"this_property": ["HSE06 single point with band energies, 4 runs (15 atoms, 100 k-points, spin-polarised): from 95 s to 2.0 min (both of those: bands at 11 k-points) on 16 vCPUs (AMD EPYC), summing to 7.1 min.", "PBEsol+U single point, 6 runs (15 atoms, 18 k-points, spin-polarised): 11 to 13 s each on 4 vCPUs (AMD EPYC), summing to 70 s.", "PBEsol+U search for the lowest filling of the orbitals (15 atoms, 18 k-points, spin-polarised, light settings): 8 s on 4 vCPUs (AMD EPYC).", "Together these used 2.0 vCPU-hours."]}}